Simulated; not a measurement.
{"formula": "Cs2LiRhI6", "space_group": "P-3m1", "property": "effective masses", "method": {"name": "r²SCAN+rVV10 without spin–orbit coupling or phonons, as the bare bands' conductivity masses, averaged over each edge's carriers at 300 K", "program": "The DFT code and BoltzTraP2 26.3.1", "known_error": "We have no test on the edges of a gap that may lie between d levels, whose masses depend strongly on the functional."}, "notes": ["A carrier's mass is the harmonic mean over directions.", "The distance to the next band is the least at one k-point, among the states within 0.1 eV of the edge.", "Spin–orbit coupling on its heavy atoms can change the masses markedly.", "The remaining notes are on the crystal's structure and ground state.", "In our tests on compounds of Rh, Ir, Pd, Pt or Au with oxygen or a halogen, the gap in r²SCAN+rVV10 was typically 30 to 50% narrower than HSE06's, which may itself be too wide.", "With spin–orbit coupling a gap in r²SCAN+rVV10 is usually too narrow, so it needn't be nearer the real one than the gap without."], "structure": {"cell": {"a": 7.974, "c": 6.839}, "sites": [["Cs", "2d", "1/3", "2/3", 0.2571], ["Li", "1a", 0, 0, 0], ["Rh", "1b", 0, 0, 0.5], ["I", "6i", 0.1607, 0.8393, 0.7262]], "relaxed_in": "r²SCAN+rVV10", "starting_structure": "a calculated one, made by putting other elements into a structure from the Materials Project or the Crystallography Open Database and relaxing it with the learned potential PET-OMat"}, "values": {"electron_mass_mₑ": 0.97, "electron_masses_by_direction_mₑ": {"in the ab plane": 0.66, "along c": 14}, "electron_density_of_states_mass_mₑ": 3.0, "effective_density_of_conduction_states_at_300_K_per_cm3": 1.3e+20, "conduction_bottom_at": "L", "distance_to_the_next_conduction_band_eV": 0.42, "hole_mass_mₑ": 1.3, "hole_masses_by_direction_mₑ": {"in the ab plane": 1.1, "along c": 1.9}, "hole_density_of_states_mass_mₑ": 1.3, "effective_density_of_valence_states_at_300_K_per_cm3": 3.5e+19, "valence_top_at": "Γ", "distance_to_the_next_valence_band_eV": 0.12}, "ground_state": {"method": "r²SCAN+rVV10", "program": "dft", "energy_above_hull_meV_per_atom": 1, "magnetic_order": "none"}, "run_times": {"this_property": ["r²SCAN+rVV10 single point with band energies (10 atoms, 36 k-points, bands at 26 k-points): 13 s on 4 vCPUs (Intel Xeon).", "r²SCAN+rVV10 single point with band energies, 4 runs (10 atoms, 36 k-points): from 15 s (bands at 255 k-points) to 41 s (bands at 320 k-points) on 16 vCPUs (Intel Xeon), summing to 1.9 min.", "BoltzTraP2, band interpolation and Boltzmann transport (10 atoms, 8 bands, 397 irreducible k-points): 4 s on 4 vCPUs (Intel Xeon).", "Together these used 31 vCPU-minutes."]}}